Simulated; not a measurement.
{"formula": "TlSr2MnCl8", "space_group": "P2/m", "property": "band gap", "method": {"name": "HSE06, without phonons or spin–orbit coupling, but for the values that name the coupling", "program": "dft", "known_error": "In our tests on 44 magnetic insulators of 3d metals, HSE06 missed the measured gap, mostly an edge of absorption, by 0.7 eV on average, and was usually too wide."}, "notes": ["Whether the gap is direct is judged in the zone of the magnetic cell, which is twice as large as the crystal's primitive cell and folds its bands.", "HSE06 can hold up moments and open a false gap in a compound that is really a metal, as many with one d electron or a mixed valence are.", "That is with the moments along c, and is only an estimate, since a magnet's band edges may be other states in the two methods.", "The remaining notes are on the crystal's structure and ground state.", "r²SCAN+U+rVV10 can choose the wrong magnetic order, or give one to a crystal that really has none."], "values": {"band_gap_eV": 1.01, "gap_type": "indirect, but nearly direct", "least_direct_gap_eV": 1.02, "band_gap_with_spin_orbit_eV": 1.0, "sizes_of_the_largest_moments_within_atomic_spheres_μB": {"Mn": 3.74}}, "structure": {"cell": {"a": 6.18, "b": 8.727, "c": 6.616, "beta": 91.84}, "sites": [["Tl", "1a", 0, 0, 0], ["Sr", "2l", 0.5, 0.2615, 0.5], ["Mn", "1b", 0, 0.5, 0], ["Cl", "2m", 0.2641, 0, 0.6277], ["Cl", "2n", 0.2368, 0.5, 0.6699], ["Cl", "4o", 0.2266, 0.3118, 0.132]], "relaxed_in": "r²SCAN+U+rVV10 (U = 1.7 eV on Mn)", "starting_structure": "a calculated one from the Alexandria database"}, "ground_state": {"method": "r²SCAN+U+rVV10", "program": "dft", "energy_above_hull_meV_per_atom": 141, "band_gap_eV": 0.16, "band_gap_with_spin_orbit_eV": 0.15, "magnetic_order": "antiferromagnetic"}, "notes_on_the_results": {"notes": ["The gap with spin–orbit coupling is HSE06's, less the 0.01 eV that the coupling takes from the gap in r²SCAN+U+rVV10 on this structure.", "The coupling changes the ground state's gap by at most a third, and on average narrows its direct gaps by under a third of the least one, so the bands are taken not to be inverted by it."]}, "run_times": {"this_property": ["HSE06 single point with band energies, 2 runs (24 atoms, 12 k-points, spin-polarised): 73 s (bands at 5 k-points) and 74 s (bands at 3 k-points) on 32 vCPUs (Intel Xeon)."]}}